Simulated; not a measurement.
{"formula": "Cu4TeSe2S", "space_group": "I-4", "property": "relaxed structure and formation energy", "method": {"name": "r²SCAN", "program": "dft", "known_error": "On compounds other than oxides and halides in our tests, it missed measured formation enthalpies by 0.06 eV per atom and volumes by 1.6% on average. Its competing phases and elements may have used any of our builds. Put on one zero, their energies agreed within 0.13 meV per atom in nine of ten, but about one magnetic run in fifty ended in another state."}, "notes": ["A learned potential took the relaxation's first steps, and DFT finished it. No distortion of lower symmetry was looked for, except any that an order of spins or orbitals brings, so the crystal may be unstable against one.", "The values with spin–orbit coupling rest on a further run, with no atom moved. All the others leave it out.", "The hull is built from a list of measured and predicted phases of these elements, in the same method. Most of those were relaxed by a learned potential and then loosely by DFT, which in a few left the potential's cell as it was.", "In our tests the cohesive energies of 22 transition metals missed by 0.4 eV per atom on average, and a compound carries its elements' errors in proportion.", "The states at the Fermi level are averaged over about 0.1 eV.", "A label such as Se1 counts that element's sites, in the structure's order.", "Our list of phases has no other structure of this formula, so none was compared."], "structure": {"cell": {"a": 5.45, "c": 10.995}, "sites": [["Cu", "8g", 0.2256, 0.2465, 0.6369], ["Te", "2a", 0, 0, 0], ["Se", "2b", 0, 0, 0.5], ["Se", "2c", 0, 0.5, 0.25], ["S", "2d", 0, 0.5, 0.75]], "relaxed_in": "r²SCAN", "before_relaxation": {"source": "a calculated one from the Alexandria database", "space_group": "I-4", "cell": {"a": 5.48, "c": 11.183}, "sites": [["Cu", "8g", 0.2252, 0.2468, 0.6371], ["Te", "2a", 0, 0, 0], ["Se", "2b", 0, 0, 0.5], ["Se", "2c", 0, 0.5, 0.25], ["S", "2d", 0, 0.5, 0.75]]}}, "values": {"formation_energy_eV_per_atom": -0.184, "energy_above_hull_meV_per_atom": 17, "cohesive_energy_eV_per_atom": 3.42, "band_gap_eV": 0.0, "states_at_fermi_level_per_eV_per_atom": 0.7, "unenhanced_sommerfeld_coefficient_mJ_per_K2_per_mol_of_atoms": 1.65, "density_g_per_cm3": 5.81, "volume_Å3_per_atom": 20.41, "magnetic_order": "none", "formation_energy_with_spin_orbit_eV_per_atom": -0.186, "band_gap_with_spin_orbit_eV": 0.0, "states_at_fermi_level_with_spin_orbit_per_eV_per_atom": 0.7, "dimensions_of_bonding": 3, "is_polar": false, "nearest_neighbours_Å": {"Cu–S": 2.23, "Cu–Se": 2.36, "Cu–Te": 2.53}, "neighbours": {"Cu": "1 S at 2.23 Å, 2 Se at 2.36 Å and 1 Te at 2.53 Å [CuSSe₂Te tetrahedron, angles 104 to 115°]", "Te": "4 Cu at 2.53 Å", "Se1": "4 Cu at 2.36 Å", "Se2": "4 Cu at 2.36 Å", "S": "4 Cu at 2.23 Å"}, "shortest_distances_of_other_pairs_Å": {"Cu–Cu": 3.61}, "lowest_mixture_of_other_formulas": [{"formula": "Cu3Se2S", "space_group": "Cmcm", "share_of_atoms": 0.75, "formation_energy_eV_per_atom": -0.239, "structure_is_from": "OQMD"}, {"formula": "CuTe", "space_group": "C2/m", "share_of_atoms": 0.25, "formation_energy_eV_per_atom": -0.091, "structure_is_from": "our own calculations"}], "energy_above_that_mixture_meV_per_atom": 17}, "notes_on_the_results": {"notes": ["Through its 1 Te, 2 Se and 1 S, Cu shares corners with 12 Cu (Cu–S/Se/Te–Cu 101 to 116°).", "The formation energy is relative to fcc Cu, trigonal Te, trigonal Se and orthorhombic S₈.", "The CuTe in the mixture lies 12 meV per atom below a measured form, which is in space group Pmmn (COD 1526237).", "No lower state came from starting with parallel or opposed spins."]}, "run_times": {"relaxation_and_ground_state": ["The learned potential PET-MAD, first guess at the structure, which DFT may not use (8 atoms): 9 s on 4 vCPUs (Intel Xeon).", "r²SCAN single point, 8 runs (8 atoms): from 11 s (256 k-points, light settings) to 29 s (600 k-points) on 4 vCPUs (AMD EPYC), summing to 2.4 min.", "r²SCAN single point, 4 runs (spin-polarised, light settings): from 11 s (16 atoms, 100 k-points) to 19 s (16 atoms, 128 k-points) on 16 vCPUs (AMD EPYC), summing to 58 s.", "r²SCAN relaxation (8 atoms, 245 k-points, 4 steps): 13 s on 16 vCPUs (AMD EPYC).", "r²SCAN single point with band energies (8 atoms, 245 k-points, bands at 242 k-points): 19 s on 16 vCPUs (AMD EPYC).", "r²SCAN single point with density of states (8 atoms, 128 k-points, 1,024-point k-mesh for the density of states): 18 s on 4 vCPUs (AMD EPYC).", "r²SCAN+SOC single point with density of states (8 atoms, 128 k-points, 1,024-point k-mesh for the density of states): 30 s on 16 vCPUs (AMD EPYC).", "Together these used 43 vCPU-minutes."]}}